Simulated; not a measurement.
{"formula": "VCo5Al4", "space_group": "P4/mmm", "property": "relaxed structure and formation energy", "method": {"name": "r²SCAN", "program": "dft", "known_error": "On magnetic metals in our tests, it missed measured formation enthalpies by 0.08 eV per atom and volumes by 2% on average. Its competing phases and elements may have used any of our builds. Put on one zero, their energies agreed within 0.13 meV per atom in nine of ten, but about one magnetic run in fifty ended in another state."}, "notes": ["A learned potential took the relaxation's first steps, and DFT finished it. No distortion of lower symmetry was looked for, except any that an order of spins or orbitals brings, so the crystal may be unstable against one.", "The hull is built from a list of measured and predicted phases of these elements, in the same method. Most of those were relaxed by a learned potential and then loosely by DFT, which in a few left the potential's cell as it was.", "In our tests the cohesive energies of 22 transition metals missed by 0.4 eV per atom on average, and a compound carries its elements' errors in proportion.", "The states at the Fermi level are averaged over about 0.1 eV.", "A label such as Co1 counts that element's sites, in the structure's order.", "The formation energy is relative to bcc V, ferromagnetic fcc Co (lower in r²SCAN than its usual form) and fcc Al.", "Our list of phases has no other structure of this formula, so none was compared.", "r²SCAN puts the magnetic metals Cr, Fe and Co too low in energy beside many of their compounds, so one that has been made can seem unstable, most of all where that element is among its competing phases. In our tests, the formation energies of CoSb, Co₂P, Zr₂Co, HfCo₂, FeGe, FeSi and Cr₃Si lay about 0.1 to 0.2 eV per atom above measured ones, but those of Pt's alloys with Cr or Fe (CrPt₃, FePt, FePt₃ and Fe₃Pt) lay about as far below.", "r²SCAN can give a metal moments that are too large, or that the real one lacks, and can choose the wrong order."], "caution": "Some of these results are doubtful; see the notes after them.", "values": {"formation_energy_eV_per_atom": -0.459, "energy_above_hull_meV_per_atom": 39, "cohesive_energy_eV_per_atom": 4.73, "band_gap_eV": 0.0, "states_at_fermi_level_per_eV_per_atom": 0.46, "unenhanced_sommerfeld_coefficient_mJ_per_K2_per_mol_of_atoms": 1.09, "density_g_per_cm3": 6.51, "volume_Å3_per_atom": 11.57, "magnetic_order": "antiferromagnetic", "kind_of_order_is_decided_in_this_method": false, "net_moment_μB_per_formula_unit": 0.0, "dimensions_of_bonding": 3, "is_polar": false, "nearest_neighbours_Å": {"Co–Al": 2.46, "V–Co": 2.46}, "neighbours": {"V": "8 Co at 2.46 Å, 4 V at 2.83 Å and 2 Al at 2.94 Å", "Co1": "8 Al at 2.46 Å and 6 Co (4 at 2.83 and 2 at 2.85 Å)", "Co2": "4 V at 2.46 Å, 4 Al at 2.51 Å and 5 Co (4 at 2.83 and 1 at 2.84 Å)", "Co3": "8 Al at 2.46 Å and 6 Co (4 at 2.83, 1 at 2.85 and 1 at 2.94 Å)", "Al1": "8 Co (4 at 2.46 and 4 at 2.51 Å), 5 Al (4 at 2.83 and 1 at 2.85 Å) and 1 V at 2.94 Å", "Al2": "8 Co at 2.46 Å and 6 Al (4 at 2.83 and 2 at 2.85 Å)"}, "lowest_mixture_of_other_formulas": [{"formula": "CoAl", "space_group": "Pm-3m", "share_of_atoms": 0.6, "formation_energy_eV_per_atom": -0.537, "structure_is_from": "the Materials Project"}, {"formula": "Co2VAl", "space_group": "Fm-3m", "share_of_atoms": 0.4, "formation_energy_eV_per_atom": -0.439, "structure_is_from": "the Materials Project"}], "energy_above_that_mixture_meV_per_atom": 39}, "structure": {"cell": {"a": 2.834, "c": 14.414}, "sites": [["V", "1a", 0, 0, 0], ["Co", "1d", 0.5, 0.5, 0.5], ["Co", "2h", 0.5, 0.5, 0.0985], ["Co", "2h", 0.5, 0.5, 0.3021], ["Al", "2g", 0, 0, 0.2036], ["Al", "2g", 0, 0, 0.4011]], "relaxed_in": "r²SCAN", "before_relaxation": {"source": "a calculated one from the Alexandria database", "space_group": "P4/mmm", "cell": {"a": 2.805, "c": 14.848}, "sites": [["V", "1a", 0, 0, 0], ["Co", "1d", 0.5, 0.5, 0.5], ["Co", "2h", 0.5, 0.5, 0.1042], ["Co", "2h", 0.5, 0.5, 0.3042], ["Al", "2g", 0, 0, 0.2048], ["Al", "2g", 0, 0, 0.4018]]}}, "notes_on_the_results": {"notes": ["The magnetic order is undecided, since the lowest states are too close to rank with confidence.", "In its magnetic order, a distortion strains the crystal by up to 1.0%, which is averaged out in the structure that is given."]}, "run_times": {"relaxation_and_ground_state": ["The learned potential PET-OMat, first guess at the structure, which DFT may not use (10 atoms): 9 s on 4 vCPUs (AMD EPYC).", "r²SCAN single point, 10 runs: from 9 s (10 atoms, 72 k-points, spin-polarised) to 63 s (10 atoms, 784 k-points, spin-polarised) on 4 vCPUs (AMD EPYC), summing to 4.5 min.", "r²SCAN single point, 11 runs (20 atoms, spin-polarised): from 12 s (200 k-points, light settings) to 32 s (392 k-points) on 16 vCPUs (AMD EPYC), summing to 3.6 min.", "r²SCAN relaxation, 4 runs (spin-polarised): from 22 s (10 atoms, 324 k-points, 7 steps) to 58 s (20 atoms, 160 k-points, 9 steps) on 16 vCPUs (AMD EPYC), summing to 2.5 min.", "r²SCAN single point with band energies (20 atoms, 392 k-points, bands at 179 k-points, spin-polarised): 44 s on 16 vCPUs (AMD EPYC).", "Together these used 2.1 vCPU-hours."]}}